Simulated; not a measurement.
{"formula": "MnRhPtGa", "space_group": "Pmmm", "property": "relaxed structure and formation energy", "method": {"name": "r²SCAN", "program": "our DFT code", "known_error": "On magnetic metals in our tests, it missed measured formation enthalpies by 0.08 eV per atom and volumes by 2% on average. Its competing phases and elements may have used any of our builds. Put on one zero, their energies agreed within 0.13 meV per atom in nine of ten, but about one magnetic run in fifty ended in another state."}, "notes": ["A learned potential took the relaxation's first steps, and DFT finished it. No distortion of lower symmetry was looked for, except any that an order of spins or orbitals brings, so the crystal may be unstable against one.", "The values with spin–orbit coupling rest on a further run, with no atom moved and the spins started along c. All the others leave it out. In our tests on six compounds, our DFT code and VASP differed by 0.01 eV per atom on average in the coupling's effect on the formation energy.", "The hull is built from a list of measured and predicted phases of these elements, in the same method. Most of those were relaxed by a learned potential and then loosely by DFT, which in a few left the potential's cell as it was.", "In our tests the cohesive energies of 22 transition metals missed by 0.4 eV per atom on average, and a compound carries its elements' errors in proportion.", "The states at the Fermi level are averaged over about 0.1 eV.", "Our list of phases has no other structure of this formula, so none was compared.", "r²SCAN can give a metal moments that are too large, or that the real one lacks, and can choose the wrong order."], "structure": {"cell": {"a": 3.409, "b": 4.052, "c": 4.125}, "sites": [["Mn", "1a", 0, 0, 0], ["Rh", "1d", 0.5, 0, 0.5], ["Pt", "1f", 0.5, 0.5, 0], ["Ga", "1g", 0, 0.5, 0.5]], "relaxed_in": "r²SCAN", "before_relaxation": {"source": "a calculated one from the Alexandria database", "space_group": "Pmmm", "cell": {"a": 3.434, "b": 4.091, "c": 4.149}, "sites": [["Mn", "1a", 0, 0, 0], ["Rh", "1d", 0.5, 0, 0.5], ["Pt", "1f", 0.5, 0.5, 0], ["Ga", "1g", 0, 0.5, 0.5]]}}, "values": {"formation_energy_eV_per_atom": -0.687, "energy_above_hull_meV_per_atom": 59, "cohesive_energy_eV_per_atom": 4.98, "band_gap_eV": 0.0, "states_at_fermi_level_per_eV_per_atom": 0.28, "unenhanced_sommerfeld_coefficient_mJ_per_K2_per_mol_of_atoms": 0.67, "density_g_per_cm3": 12.32, "volume_Å3_per_atom": 14.24, "magnetic_order": "antiferromagnetic", "kind_of_order_is_decided_in_this_method": true, "net_moment_μB_per_formula_unit": 0.0, "formation_energy_with_spin_orbit_eV_per_atom": -0.672, "band_gap_with_spin_orbit_eV": 0.0, "states_at_fermi_level_with_spin_orbit_per_eV_per_atom": 0.29, "dimensions_of_bonding": 3, "is_polar": false, "nearest_neighbours_Å": {"Mn–Pt": 2.65, "Rh–Ga": 2.65}, "neighbours": {"Mn": "4 Pt at 2.65 Å, 4 Rh at 2.68 Å and 4 Ga at 2.89 Å [cuboctahedron]", "Rh": "4 Ga at 2.65 Å, 4 Mn at 2.68 Å and 4 Pt at 2.89 Å [cuboctahedron]", "Pt": "4 Mn at 2.65 Å, 4 Ga at 2.68 Å and 4 Rh at 2.89 Å [cuboctahedron]", "Ga": "4 Rh at 2.65 Å, 4 Pt at 2.68 Å and 4 Mn at 2.89 Å [cuboctahedron]"}, "shortest_distances_of_other_pairs_Å": {"Mn–Mn": 3.41, "Rh–Rh": 3.41, "Pt–Pt": 3.41, "Ga–Ga": 3.41}, "lowest_mixture_of_other_formulas": [{"formula": "MnRh6Ga5", "space_group": "Cmmm", "share_of_atoms": 0.5, "formation_energy_eV_per_atom": -0.741, "structure_is_from": "Alexandria"}, {"formula": "MnPt", "space_group": "P4/mmm", "share_of_atoms": 0.417, "formation_energy_eV_per_atom": -0.76, "structure_is_from": "the Materials Project"}, {"formula": "PtGa", "space_group": "P6_3/mmc", "share_of_atoms": 0.083, "formation_energy_eV_per_atom": -0.708, "structure_is_from": "Alexandria"}], "energy_above_that_mixture_meV_per_atom": 59}, "notes_on_the_results": {"notes": ["The formation energy is relative to antiferromagnetic δ-Mn (lower in r²SCAN than its usual form), fcc Rh, fcc Pt and α-Ga.", "Its electrons could fill whole bands, but these overlap the next by at least 1.23 eV."]}, "run_times": {"relaxation_and_ground_state": ["The learned potential PET-OMat, first guess at the structure, which DFT may not use (4 atoms): 12 s on 4 vCPUs (AMD EPYC).", "Our DFT code, r²SCAN single point, 13 runs (spin-polarised): from 10 s (4 atoms, 160 k-points) to 29 s (8 atoms, 360 k-points, light settings) on 4 vCPUs (Intel Xeon), summing to 4.3 min.", "Our DFT code, r²SCAN single point, 2 runs (spin-polarised): 21 s (16 atoms, 180 k-points, light settings) and 31 s (8 atoms, 1,872 k-points) on 16 vCPUs (Intel Xeon).", "Our DFT code, r²SCAN relaxation, 4 runs (spin-polarised, 5 steps): from 10 s (4 atoms, 672 k-points) to 27 s (4 atoms, 3,696 k-points) on 16 vCPUs, summing to 71 s.", "Our DFT code, r²SCAN single point with band energies (8 atoms, 1,872 k-points, bands at 303 k-points, spin-polarised): 37 s on 16 vCPUs (Intel Xeon).", "Our DFT code, r²SCAN single point with density of states (8 atoms, 225 k-points, 1,800-point k-mesh for the density of states, spin-polarised): 11 s on 16 vCPUs (AMD EPYC).", "Our DFT code, r²SCAN+SOC single point with density of states (8 atoms, 225 k-points, 1,800-point k-mesh for the density of states): 34 s on 16 vCPUs (AMD EPYC).", "Together these used 73 vCPU-minutes."]}}